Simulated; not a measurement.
{"formula": "YSc2S4", "space_group": "Cmcm", "property": "electric field gradients and quadrupole couplings", "method": {"name": "r²SCAN", "program": "dft", "known_error": "In our tests on 74 crystals, 83 quadrupole couplings of various elements lay typically 10% from the measured ones, and within 25% four times in five, though small ones can be far off."}, "notes": ["The gradients are for atoms at rest. Vzz is the tensor's principal value of largest size. A coupling is the size of eQVzz/h, for the isotope's tabulated quadrupole moment Q (Stone, IAEA, INDC(NDS)-0833, 2021). A site's number counts its element's sites in the structure's order."], "caution": "Some of these results are doubtful; see the notes after them.", "values": {"sites": {"Y": {"Vzz_1e21_V_per_m2": 8.47, "asymmetry": 0.82}, "Sc": {"Vzz_1e21_V_per_m2": 0.4, "asymmetry": 0.48, "Vzz_axis": "at 72° to its shortest bond (to S)", "isotope": "45Sc", "quadrupole_coupling_size_MHz": 2.12, "highest_NQR_line_MHz": 0.443}, "S1": {"Vzz_1e21_V_per_m2": 0.5, "asymmetry": 0.8, "isotope": "33S", "quadrupole_coupling_size_MHz": 0.846, "highest_NQR_line_MHz": 0.467}, "S2": {"Vzz_1e21_V_per_m2": 1.27, "asymmetry": 0.99, "isotope": "33S", "quadrupole_coupling_size_MHz": 2.13, "highest_NQR_line_MHz": 1.23}, "S3": {"Vzz_1e21_V_per_m2": -2.21, "asymmetry": 0.16, "isotope": "33S", "quadrupole_coupling_size_MHz": 3.71, "highest_NQR_line_MHz": 1.86}}}, "structure": {"cell": {"a": 3.686, "b": 12.179, "c": 12.655}, "sites": [["Y", "4c", 0, 0.1228, 0.25], ["Sc", "8f", 0, 0.3718, 0.0653], ["S", "4a", 0, 0, 0], ["S", "4c", 0, 0.458, 0.25], ["S", "8f", 0, 0.2727, 0.6178]], "relaxed_in": "r²SCAN", "starting_structure": "a calculated one from the Alexandria database"}, "ground_state": {"method": "r²SCAN", "program": "dft", "energy_above_hull_meV_per_atom": 19, "magnetic_order": "none"}, "notes_on_the_results": {"notes": ["At Y, S1, S2 and S3, a coarser mesh of k-points may change the gradient by up to a quarter, or by 0.04 × 10²¹ V/m² where it is small.", "Where the asymmetry is near 1, Vzz's sign and axis say little."]}, "run_times": {"this_property": ["r²SCAN single point with electric field gradients, 2 runs (14 atoms): 7 s (324 k-points) and 13 s (648 k-points) on 16 vCPUs (AMD EPYC)."]}}